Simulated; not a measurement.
{"formula": "CuCdGaS3", "space_group": "Cm", "property": "point defect", "of": {"defect": "Ga on Cu's site"}, "method": {"name": "r²SCAN supercell at one k-point, searched from several starting structures in PBEsol, corrected for its size, and set against HSE06's band edges", "program": "VASP 6.6.1, with our DFT code for the band edges and the permittivity, and pydefect 0.10.1 for the correction", "known_error": "This sort of defect wasn't checked systematically, but donors' levels deeper than 0.1 eV were 0.4 eV from measured ones on average, and anion vacancies' 0.6 eV; formation energies were 0.5 eV off for Schottky and Frenkel pairs, nearly all in halides, and a like calculation of neutral oxygen vacancies was 0.8 eV off."}, "notes": ["Charges from +2 to 0 were calculated, in a supercell of 48 atoms whose images lie 9.5 Å apart. There, at one mean-value k-point, away from Γ, VASP relaxed twelve defect structures with PBEsol, and then, with r²SCAN, the best at each charge that the defect held. A relaxation stops, often at its first step in the second functional, once it is predicted to gain under 4 meV more in the first or 8 meV in the second, and that gain is counted. One that runs out of steps may have up to 50 meV left. The size correction (after Kumagai and Oba) uses a static permittivity of 9.8 to 11.1 by axis.", "Only the nearest neighbours are listed, so longer bonds may be left out.", "The remaining notes are on the crystal's structure and ground state.", "r²SCAN puts Cu's and Ag's filled d levels too high, so such a compound's gap is typically 0.6 to 1.1 eV too narrow, and can close."], "caution": "Some of these results are doubtful; see the notes after them.", "structure": {"cell": {"a": 12.859, "b": 3.847, "c": 5.548, "beta": 115.39}, "sites": [["Cu", "2a", 0, 0, 0], ["Cd", "2a", 0.3315, 0, 0.3166], ["Ga", "2a", 0.6579, 0, 0.6318], ["S", "2a", 0.1497, 0, 0.87], ["S", "2a", 0.5075, 0, 0.2279], ["S", "2a", 0.8307, 0, 0.6121]], "relaxed_in": "r²SCAN", "starting_structure": "a calculated one, made by putting other elements into a structure from the Materials Project or the Crystallography Open Database and relaxing it with the learned potential PET-OMat"}, "values": {"host_band_gap_eV": 1.42, "stable_charges": [2, 0], "further_charges_may_be_stable": true, "transition_levels": [{"charges": "+2/0", "above_valence_band_eV": 1.22, "below_conduction_band_eV": 0.2}], "formation_energy_with_fermi_level_at_valence_band_top_eV": {"+2": -0.76, "0": 1.67}, "formation_energy_with_fermi_level_in_mid_gap_eV": 0.65, "growth_for_these_energies": {"favours_the_defect": "most", "chemical_potentials_from_elements_at_0_K_eV": {"Ga": -0.3, "Cu": -0.04}, "in_equilibrium_with": ["the phases into which the crystal would decompose, in its place", "solid CuGaS₂ from the Materials Project", "solid GaS from the Materials Project"]}, "opposite_growth": {"chemical_potentials_from_elements_at_0_K_eV": {"Ga": -2.19, "Cu": -0.66}, "in_equilibrium_with": ["the phases into which the crystal would decompose, in its place", "solid CuGaS₂ from the Materials Project", "solid Cu₂GaS₃ from Alexandria"], "adds_to_formation_energy_eV": 1.27}}, "ground_state": {"method": "r²SCAN", "program": "our DFT code", "energy_above_hull_meV_per_atom": 28, "magnetic_order": "none"}, "notes_on_the_results": {"notes": ["Aligned by the mean electrostatic potential, HSE06's valence-band top lies 0.68 eV below r²SCAN's, and its conduction-band bottom 0.17 eV above r²SCAN's, whose gap is 0.57 eV with the supercell's settings. Unless it is said below, a deep level stays put while those edges move, so its depth changes by that edge's shift.", "The level (+2/0) takes more than one electron at once (negative U), and there the charge +1 lies 0.12 eV higher by a hydrogen-like estimate.", "At a charge of +2, it has 4 S at 2.29 to 2.32 Å, where Cu had 4 S at 2.28 to 2.33 Å. At a charge of 0, it has 3 S at 2.45 Å and 2 Cd at 2.79 Å, where Cu had 4 S at 2.28 to 2.33 Å (of which 1 S is now 3.67 Å away), and lies 1.4 Å off the site.", "These energies put the crystal 28 meV per atom above its competing phases of other formulas, which is within the functional's error, so it is taken as level with them, which narrows the chemical potentials' range or fixes them.", "No run was made at a negative charge, since the search stops where PBEsol shows no level of the defect's own for more electrons, so such a state isn't ruled out.", "With the Fermi level less than 0.38 eV above the valence-band top its energy is below zero, so it would form until it had pushed the Fermi level back."]}, "run_times": {"this_property": ["Our DFT code, r²SCAN single point (6 atoms, 64 k-points): 9 s on 4 vCPUs (AMD EPYC).", "Our DFT code, HSE06 single point with band energies (6 atoms, 135 k-points, bands at 1 k-point): 70 s on 16 vCPUs (AMD EPYC).", "Our DFT code, r²SCAN single point with band energies (6 atoms, 144 k-points, bands at 4 k-points): 10 s on 4 vCPUs (AMD EPYC).", "Our DFT code, r²SCAN DFPT Γ-point phonons, permittivity and Born charges with their ground state (6 atoms, 320 k-points, further k-points of its own for the field's response): 63 s on 16 vCPUs (AMD EPYC).", "pydefect, finite-size charge corrections, 16 runs: 2 to 4 s each on 4 vCPUs (AMD EPYC), summing to 41 s.", "Its runs, timed or not, include those on the perfect crystal, and any on an element, but not those behind its hull of competing phases."]}}